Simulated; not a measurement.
{"formula": "Ca4Pt2Ag", "space_group": "R-3m", "property": "Bader charges", "method": {"name": "r²SCAN, with Bader's analysis of the density", "program": "our DFT code", "known_error": "In our tests on over 100 crystals, our DFT code's and VASP's mean charges of an element differed by 0.01 e in the median, and by about 0.3 e at most, in perchlorates, where our DFT code's match a calculation with all the electrons."}, "notes": ["A Bader charge is not an oxidation state: in a salt it's usually smaller, and in an alloy it also counts how the atoms share the space.", "Our own script averages the atoms' charges, and gives any maximum of the density on a bond between two like atoms of a non-metal or metalloid to those atoms.", "Electrons between the atoms, as in an electride, count as an atom's unless the density has a maximum there.", "The values leave out spin–orbit coupling."], "values": {"mean_charges_e": {"Ca": 1.32, "Pt": -2.21, "Ag": -0.86}, "mean_basin_volumes_Å3": {"Ca": 15.0, "Pt": 42.9, "Ag": 27.2}}, "structure": {"cell": {"a": 4.98, "c": 24.184}, "sites": [["Ca", "6c", 0, 0, 0.128], ["Ca", "6c", 0, 0, 0.379], ["Pt", "6c", 0, 0, 0.2522], ["Ag", "3a", 0, 0, 0]], "relaxed_in": "r²SCAN", "starting_structure": "a calculated one from the Alexandria database"}, "ground_state": {"method": "r²SCAN", "program": "our DFT code", "energy_above_hull_meV_per_atom": 21, "magnetic_order": "none"}, "run_times": {"this_property": ["Our DFT code, r²SCAN single point with Bader charges (7 atoms, 500 k-points): 14 s on 4 vCPUs (AMD EPYC)."]}}